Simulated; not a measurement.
{"formula": "LiCl", "space_group": "Fm-3m", "property": "sound speeds, the Debye temperature, and rough estimates of the thermal conductivity", "method": {"name": "Christoffel's equation for sound, starting from the crystal as relaxed in r²SCAN+D3", "program": "dft", "run_in": "r²SCAN+D3", "by_quantity": ["Debye temperature, longitudinal speed of sound, transverse speed of sound: r²SCAN+D3, from the elastic constants"], "in_general": "The elastic constants, from strained cells in the ground state's own method, give the speeds and the Debye temperature. Cahill's model gives the conductivity of a glass, and Slack's formula a rough one for the crystal, with no scattering calculated and the anharmonicity guessed from Poisson's ratio. In our test on 51 measured crystals, with r²SCAN's elastic constants, Slack's was typically off by a factor of 2.6, either way. The ground state's own program gives the stresses. Our own scripts fit the elastic constants to them, and apply the published formulas."}, "structure": {"cell": {"a": 5.061}, "sites": [["Li", "4a", 0, 0, 0], ["Cl", "4b", 0.5, 0.5, 0.5]], "relaxed_in": "r²SCAN+D3", "starting_structure": "a measured one from the Crystallography Open Database"}, "values": {"longitudinal_sound_speed_of_a_polycrystal_in_km/s": 5.79, "shear_sound_speed_of_a_polycrystal_in_km/s": 3.49, "Debye_mean_of_the_sound_speeds_in_km/s": 3.86, "highest_sound_speed_in_any_direction_in_km/s": 5.91, "lowest_sound_speed_in_any_direction_in_km/s": 3.28, "acoustic_impedance_of_a_polycrystal_in_MRayl": 12.6, "Debye_temperature_from_the_elastic_constants_in_K": 454, "least_lattice_thermal_conductivity_at_300_K_by_Cahill's_model_in_W/(m_K)": 0.97, "lattice_thermal_conductivity_at_300_K_by_Slack's_formula_in_W/(m_K)": 19.2}, "notes_on_the_results": {"notes": ["Sound, from the elastic constants by the DFT code's r²SCAN+D3: in a polycrystal 5.79 km/s lengthwise and 3.49 in shear, from a bulk modulus of 37.4 GPa, a shear modulus of 26.5 GPa and a density of 2.17 g/cm³. Its acoustic impedance is 12.6 MRayl.", "The three waves' speeds in km/s are 5.62, 3.65 and 3.65 along a. Over all directions they range from 3.28 to 5.91.", "Debye temperature: 454 K, from a mean speed of 3.86 km/s, which is over the single crystal's directions and weights the slowest waves most.", "Cahill's model gives 0.97 W/(m K) at 300 K for the conductivity that its lattice would have as a glass, which is roughly the least that it could have.", "Slack's formula gives 19 W/(m K) at 300 K, for 2 atoms in the primitive cell and a Grüneisen parameter of 1.34, which is only guessed from Poisson's ratio, 0.21. No scattering of phonons was calculated."]}, "run_times": {"this_calculation": ["r²SCAN+D3 relaxation in a fixed cell for the elastic constants, 2 runs (2 atoms, 8×8×8 k-mesh, 1 step): 2 to 7 s each on 4 vCPUs (Intel Xeon)."]}}